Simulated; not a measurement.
{"formula": "Sr(NH2)2", "space_group": "I4_1/amd", "property": "effective masses", "method": {"name": "r²SCAN without spin–orbit coupling or phonons, as the bare bands' conductivity masses, averaged over each edge's carriers at 300 K", "program": "The DFT code and BoltzTraP2 26.3.1", "known_error": "In our tests against HSE06 with spin–orbit coupling, r²SCAN's mean masses were 8% off for the electrons of 12 semiconductors and 13% off for the holes of nine, which were mostly too light."}, "notes": ["A carrier's mass is the harmonic mean over directions.", "The distance to the next band is the least at one k-point, among the states within 0.1 eV of the edge.", "Coordinates of k are in the reciprocal axes of the conventional cell.", "The remaining notes are on the crystal's structure and ground state.", "The gap in r²SCAN is typically 20 to 30% too narrow, by our tests."], "structure": {"origin_choice": 2, "cell": {"a": 5.454, "c": 11.074}, "sites": [["Sr", "4a", 0, 0.75, 0.125], ["N", "8e", 0, 0.25, 0.1113], ["H", "16h", 0, 0.1028, 0.5815]], "relaxed_in": "r²SCAN", "starting_structure": "a measured one, of the deuterated compound, from the Crystallography Open Database"}, "values": {"electron_mass_mₑ": 0.47, "electron_masses_by_direction_mₑ": {"in the ab plane": 0.49, "along c": 0.44}, "electron_density_of_states_mass_mₑ": 0.48, "effective_density_of_conduction_states_at_300_K_per_cm3": 8.2e+18, "conduction_bottom_at": "Γ", "distance_to_the_next_conduction_band_eV": 2.35, "hole_mass_mₑ": 1.4, "hole_masses_by_direction_mₑ": {"in the ab plane": 1.0, "along c": 6.7}, "hole_density_of_states_mass_mₑ": 5.3, "effective_density_of_valence_states_at_300_K_per_cm3": 3e+20, "valence_top_at": "zone-boundary point k = (0, 0, 1)", "distance_to_the_next_valence_band_eV": 0.0}, "ground_state": {"method": "r²SCAN", "program": "dft", "energy_above_hull_meV_per_atom": 0, "magnetic_order": "none"}, "notes_on_the_results": {"notes": ["Two bands meet at the valence top."]}, "run_times": {"this_property": ["r²SCAN single point with band energies, 2 runs (14 atoms, 75 k-points): 6 s (bands at 1 k-point) and 8 s (bands at 46 k-points) on 4 vCPUs (AMD EPYC).", "r²SCAN single point with band energies, 5 runs (14 atoms, 75 k-points): from 5 s (bands at 150 k-points) to 12 s (bands at 249 k-points) on 16 vCPUs (AMD EPYC), summing to 41 s.", "BoltzTraP2, band interpolation and Boltzmann transport (14 atoms, 5 bands, 608 irreducible k-points): 21 s on 4 vCPUs (Intel Xeon).", "Together these used 13 vCPU-minutes."]}}